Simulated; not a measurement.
{"formula": "BaCu2F6", "space_group": "P2_1/m", "property": "refractive index and optical absorption", "method": {"name": "r²SCAN by independent particles, moved to HSE06's gap, without excitons, local fields, phonons or spin–orbit coupling", "program": "dft", "known_error": "We have no test on magnets, and in our tests on 54 other crystals with direct gaps over 1.2 eV, it missed the refractive index measured below the gap by 3% on average."}, "notes": ["The onsets share the error of HSE06's gap. In our tests on 44 magnetic insulators of 3d metals, HSE06 missed the measured gap, mostly an edge of absorption, by 0.7 eV on average, and was usually too wide.", "The remaining notes are on the crystal's structure and ground state.", "r²SCAN can choose the wrong magnetic order, or give one to a crystal that really has none."], "caution": "Some of these results are doubtful; see the notes after them.", "values": {"refractive_index_at_long_wavelengths": 1.49, "electronic_permittivity": 2.22, "refractive_index_at_589_nm": 1.5, "refractive_index_at_589_nm_by_polarisation": {"at 31° from c": 1.47, "along b": 1.51, "at 31° from a": 1.53}, "birefringence_at_long_wavelengths": 0.053, "birefringence_at_589_nm": 0.057, "abbe_number": 75, "onset_of_direct_absorption_at_1_per_μm_eV": 4.8, "onset_above_band_gap_eV": 0.03, "onset_of_direct_absorption_at_10_per_μm_eV": 5.88, "direct_absorption_at_589_nm_per_μm": 0, "efficiency_of_an_ideal_solar_cell_0.5_μm_thick_by_direct_absorption_percent": 0.0}, "structure": {"cell": {"a": 5.039, "b": 9.261, "c": 5.668, "beta": 90.7}, "sites": [["Ba", "2e", 0.1422, 0.25, 0.0284], ["Cu", "4f", 0.2625, 0.5796, 0.4347], ["F", "2e", 0.6191, 0.25, 0.8364], ["F", "2e", 0.9154, 0.25, 0.4533], ["F", "4f", 0.0286, 0.0239, 0.7554], ["F", "4f", 0.4443, 0.0955, 0.3481]], "relaxed_in": "r²SCAN", "starting_structure": "a calculated one from the Alexandria database"}, "ground_state": {"method": "r²SCAN", "program": "dft", "energy_above_hull_meV_per_atom": 30, "magnetic_order": "antiferromagnetic"}, "notes_on_the_results": {"notes": ["Every transition is moved up by 3.31 eV, which makes the least direct gap 4.77 eV, as in HSE06. That is also its band gap.", "The transition across r²SCAN's least direct gap is forbidden or nearly so: its Kane energy 2|p|²/m is under 0.01 eV. No transition at that point up to 3.0 eV higher has a mean Kane energy of 1 eV.", "Some polarisation reaches 1 per μm at 4.77 eV, and at 4.98 eV all of them do, a spread of 0.21 eV. The first polarisation lies along b and the last at 7° from a, 90° apart. In between, the strongest absorption falls back to 0.85 per μm, at 4.91 eV.", "Up to 12 eV, the mean ε₂, smoothed, has peaks of 0.47 at 5.9 eV, 1.5 at 8.6 eV and 0.74 at 10.2 eV.", "The shift exceeds the gap that it corrects, so the strength of the absorption near the edge is uncertain. Where that absorption is strong, the index is uncertain too, even at long wavelengths. In a magnet one shift for all transitions is crude, and those within an ion's own shell, which colour many such crystals, are missing.", "The remaining notes are on the crystal's structure and ground state.", "The crystal's relaxation began in space group P-31m with 9 atoms in the primitive cell, and didn't keep that symmetry.", "Without a U, the gap in r²SCAN of a compound with moments on an open d shell can be several times too narrow."]}, "run_times": {"this_property": ["HSE06 single point with band energies (36 atoms, 16 k-points, bands at 4 k-points, spin-polarised): 70 s on 32 vCPUs (AMD EPYC).", "r²SCAN single point with independent-particle optics, 2 runs (36 atoms, 84 k-points, spin-polarised): 2.2 min (1 k-point for the optics, 67 empty bands) and 46 min (131 empty bands) on 16 vCPUs (AMD EPYC).", "Together these used 14 vCPU-hours."]}}